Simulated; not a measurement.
{"formula": "NiW0.375Mo0.625O4", "space_group": "P2/c", "property": "random alloy", "of": {"alloy": "NiW1-xMoxO4", "x": 0.625}, "method": {"name": "r²SCAN+U (U = 2.4 eV on Ni, 2.7 eV on Mo and 3 eV on W) on a special quasirandom cell of 96 atoms, at 0 K and without the entropy of mixing; the gap is HSE06's without spin–orbit coupling, from that cell's highest filled level to its lowest empty one", "program": "The DFT code, and icet 4.0 for the arrangement", "known_error": "In our tests on 44 magnetic insulators of 3d metals, HSE06 missed the measured gap, mostly an edge of absorption, by 0.7 eV on average, and was usually too wide."}, "notes": ["The gap is that of one small arrangement, whose outermost levels may lie on a few atoms, so it can differ in a larger cell.", "In our tests two codes' mixing energies differed by up to 1.3 meV per atom, which here would be 0.03 eV in the interaction parameter.", "r²SCAN+U can choose the wrong magnetic order for an end member, or give one to a crystal that really has none.", "The distances are means over each shared site's 6 nearest atoms.", "The formation energy is relative to Ni's fitted energy, Mo's fitted energy, W's fitted energy and O₂'s fitted energy."], "values": {"band_gap_eV": 3.43, "mixing_energy_meV_per_atom": -0.2, "interaction_parameter_eV_per_shared_site": -0.006, "formation_energy_eV_per_atom": -1.817, "net_spin_moment_μB_per_atom": 0.0, "mean_sizes_of_spin_moments_in_atomic_spheres_μB": {"Ni": 1.69}, "density_g_per_cm3": 6.54, "volume_Å3_per_atom": 10.65, "volume_above_vegards_law_percent": -0.1, "mean_nearest_neighbour_distances_Å": {"W–O": 1.94, "Mo–O": 1.94}}, "structure": {"cell": {"a": 4.604, "b": 5.68, "c": 4.889, "beta": 89.54}, "sites": [["Ni", "2e", 0, 0.16, 0.25], [{"W": 0.375, "Mo": 0.625}, "2f", 0.5, 0.6836, 0.25], ["O", "4g", 0.2423, 0.1222, 0.5954], ["O", "4g", 0.2801, 0.392, 0.0669]], "relaxed_in": "r²SCAN+U", "starting_structure": "one between the relaxed NiWO4 and NiMoO4, both begun in the structure of NiWO4, which is a measured one from the Crystallography Open Database"}, "ground_state": {"method": "r²SCAN+U", "program": "dft", "energy_above_hull_meV_per_atom": 0}, "notes_on_the_results": {"notes": ["The cell's spins were started in the antiferromagnetic order that was found for NiMoO4. No other start was tried, so a lower state may exist, and a real alloy's spins may be disordered. The mixing energy is taken from each end member's own lowest state, which for NiWO4 is antiferromagnetic.", "The structure is the supercell's average, in NiWO4's symmetry, and the atoms lie up to 0.04 Å from its sites. A learned potential took the relaxation's first steps, and DFT finished it."]}, "run_times": {"this_property": ["r²SCAN+U single point, 27 runs: from 8 s (12 atoms, 72 k-points, light settings) to 84 s (24 atoms, 150 k-points, spin-polarised) on 4 vCPUs, summing to 8.4 min.", "r²SCAN+U single point, 16 runs (spin-polarised): from 7 s (24 atoms, 36 k-points, light settings) to 9.0 min (96 atoms, 4×4×4 k-mesh) on 16 vCPUs (AMD EPYC), summing to 12 min.", "r²SCAN+U relaxation (12 atoms, 72 k-points, spin-polarised, 7 steps): 41 s on 4 vCPUs (Intel Xeon Platinum 8488C).", "r²SCAN+U relaxation, 2 runs (spin-polarised): 13 s (12 atoms, 72 k-points, 7 steps) and 3.6 min (96 atoms, 12 k-points, 6 steps) on 16 vCPUs (AMD EPYC).", "r²SCAN+U single point with band energies, 3 runs (24 atoms, spin-polarised): from 61 s (150 k-points, bands at 26 k-points) to 69 s (24 k-points, bands at 15 k-points) on 4 vCPUs, summing to 3.3 min.", "r²SCAN+U single point with band energies, 5 runs (spin-polarised): from 25 s (24 atoms, 150 k-points, bands at 30 k-points) to 14 min (96 atoms, 4×4×4 k-mesh, bands at 31 k-points) on 16 vCPUs (AMD EPYC), summing to 28 min.", "r²SCAN+U+SOC single point with band energies (24 atoms, 24 k-points, bands at 15 k-points): 99 s on 16 vCPUs (AMD EPYC).", "The learned potential PET-OMat, first guess at the structure, which DFT may not use (12 atoms): 9 s on 4 vCPUs (AMD EPYC).", "The learned potential PET-OMat, relaxations of the shaken end members, with the choice of their supercell (96 atoms): 41 s on 4 vCPUs (AMD EPYC).", "icet and the learned potential PET-OMat, search for a special quasirandom structure, and its relaxation to start DFT from (96 atoms): 42 s on 4 vCPUs (AMD EPYC).", "HSE06 single point with band energies (96 atoms, 8 k-points, bands at 3 k-points, spin-polarised): 14 min on 32 vCPUs (AMD EPYC).", "Together these used 20 vCPU-hours.", "Of these, the runs added for a random alloy's supercell (methods run: r²SCAN+U, a learned potential, HSE06) used 20 vCPU-hours.", "A calculation may also rest on runs that weren't added for it.", "Its runs, timed or not, include those on its pure end members."]}}